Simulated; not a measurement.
{"material": "amorphous Hf₀.₈Be₀.₂O₁.₈ on Si", "family": "amorphous insulators on silicon, germanium and other cubic channels", "design": {"channel": "Si", "host": "Hf", "guest": "Be", "share": 0.2, "nitrogen": 0}, "what": "one periodic stack of amorphous Hf₀.₈Be₀.₂O₁.₈ and Si(001), with two interfaces", "formula": "Be8Hf32O88Si88", "method": "A stack is periodic, with two abrupt interfaces on Si(001), and has no native oxide, interlayer, hydrogen or fixed charge. The insulator has just enough extra anions to take the electrons of the faces' cut bonds. The insulator was melted and quenched between the faces by the learned potential PET-MAD, with every mass set to 25 u, under restraints that keep the channel whole, its back bonds free of anions, the anions apart and the film unpolarised. Then r²SCAN relaxed it for up to about eight steps at one k-point, with the channel's inner planes held, and lined up the two sides by the potentials at their atoms. The insulator's edges are medians over 6 cells of the glass alone, which PET-MAD quenched and r²SCAN relaxed. They are from PBE0 with 1/ε∞ of exact exchange, in one snapshot of PET-MAD's zero-point and 300 K vibrations. The channel's edges are HSE06's at r²SCAN's lattice, with the valence edge raised as spin–orbit coupling raises r²SCAN's. The code is our DFT code, but for the channel's lattice and spin–orbit shift and the glass's ε∞, which are VASP's.", "check_against_measurements": {"summary": "This method failed its check, against internal photoemission from one group on 12 channels and photoemission from seven groups on silicon. Between channels, a change in the insulator's conduction edge over the channel's valence edge was 0.68 eV off (root mean square), where 0.5 was allowed and predicting no change gives 0.70. A change of insulator was 0.69 eV off for electrons, against 0.64, and 0.87 for holes, against 0.92. Without silica, both were about twice as far off as predicting no change. Against internal photoemission, the conduction edges of insulators other than silica lay 0.5 eV too low on silicon, on average, and 0.5 eV too high on germanium. Barriers for holes were 0.7 eV too high on average, and Al₂O₃'s and HfO₂'s on silicon 0.9 to 2.3 eV too high. Nine of the alloy channels weren't compared, SiGe among them. The channel's gap, which the barrier for electrons subtracts, is unchecked, as are the density, the permittivity and the bonds.", "properties": {}}, "caveats": ["The potential feels no long-range field, and it sets where the ions near the interface end up, and so the interface's dipole. Melting eight pairs again in r²SCAN moved their mean barriers by up to 0.7 eV, and the standard errors leave that out.", "A stack has a gap if r²SCAN gives it over 0.3 eV at its one k-point. The others are averaged in, and the mean is unsound if they are the majority.", "By our own rule, a cell is partly crystallised if its cations' strongest Bragg peak is over half a perfect crystal's. Glassy ones have 0.15 to 0.4 of it, and some lie between.", "The hybrid's gaps of these glasses can miss those of real films by about 2 eV either way. Silica's is 9.9 eV against a measured 8.9 (Afanas'ev and Stesmans, 2000)."], "against_photoemission": "This very pair wasn't compared. In the check's HfO₂ on Si, the insulator's conduction edge over the channel's valence edge is 0.65 eV below the median of 3 series of measurements (whose values span 0.1 eV), and the barrier for holes is 1.12 eV above the median of 6 series of measurements (whose values span 0.6 eV). In the check's Hf₀.₉Si₀.₁O₂ on Si, the insulator's conduction edge over the channel's valence edge is 0.25 eV below one group's measured value, and the barrier for holes is 0.63 eV above one group's measured value. This design may miss by another amount.", "this_stack": {"electron_barrier_ev": 1.389, "hole_barrier_ev": 3.758, "r2scan_gap_at_one_k_point_ev": 1.271}, "mean_of_all_stacks": {"electron_barrier_ev": 1.493, "hole_barrier_ev": 3.652, "percent_with_a_gap": 100.0}, "partly_crystallised": false, "strongest_bragg_peak_of_the_cations": 0.355, "mean_atom_of_the_channel_faces": {"bonds_to_insulator_anions": 2.0, "bonds_to_insulator_cations": 0.062, "bonds_along_the_face": 0.0, "share_with_under_four_bonds": 0.0}, "largest_force_left_ev_angstrom": 0.082, "quench_ps": 13.8, "structure_from_learned_potential": {"lattice_angstrom": [[10.88, 0.0, 0.0], [0.0, 10.88, 0.0], [0.0, 0.0, 29.82]], "sites_fractional": [["Si", 0.9795, 0.9835, 0.456], ["Si", 0.2824, 0.2739, 0.4531], ["Si", 0.0045, 0.52, 0.4532], ["Si", 0.211, 0.7262, 0.4659], ["Si", 0.5171, 0.022, 0.457], ["Si", 0.7127, 0.2432, 0.4573], ["Si", 0.4885, 0.4825, 0.4547], ["Si", 0.7816, 0.7707, 0.4583], ["Si", 0.1246, 0.3757, 0.4126], ["Si", 0.3768, 0.1234, 0.4089], ["Si", 0.1216, 0.8708, 0.413], ["Si", 0.3675, 0.6298, 0.4171], ["Si", 0.6201, 0.3777, 0.4059], ["Si", 0.8693, 0.1318, 0.4147], ["Si", 0.6264, 0.873, 0.415], ["Si", 0.8753, 0.6329, 0.4069], ["Si", 0.9985, 0.2499, 0.367], ["Si", 0.2475, 0.9966, 0.3664], ["Si", 0.004, 0.7526, 0.3632], ["Si", 0.2501, 0.5035, 0.3669], ["Si", 0.4987, 0.2479, 0.3626], ["Si", 0.7486, 0.0012, 0.3671], ["Si", 0.4974, 0.75, 0.3687], ["Si", 0.7509, 0.502, 0.3639], ["Si", 0.125, 0.125, 0.3192], ["Si", 0.375, 0.375, 0.3192], ["Si", 0.125, 0.625, 0.3192], ["Si", 0.375, 0.875, 0.3192], ["Si", 0.625, 0.125, 0.3192], ["Si", 0.875, 0.375, 0.3192], ["Si", 0.625, 0.625, 0.3192], ["Si", 0.875, 0.875, 0.3192], ["Si", 0.0, 0.0, 0.2736], ["Si", 0.25, 0.25, 0.2736], ["Si", 0.0, 0.5, 0.2736], ["Si", 0.25, 0.75, 0.2736], ["Si", 0.5, 0.0, 0.2736], ["Si", 0.75, 0.25, 0.2736], ["Si", 0.5, 0.5, 0.2736], ["Si", 0.75, 0.75, 0.2736], ["Si", 0.125, 0.375, 0.228], ["Si", 0.375, 0.125, 0.228], ["Si", 0.125, 0.875, 0.228], ["Si", 0.375, 0.625, 0.228], ["Si", 0.625, 0.375, 0.228], ["Si", 0.875, 0.125, 0.228], ["Si", 0.625, 0.875, 0.228], ["Si", 0.875, 0.625, 0.228], ["Si", 0.0, 0.25, 0.1824], ["Si", 0.25, 0.0, 0.1824], ["Si", 0.0, 0.75, 0.1824], ["Si", 0.25, 0.5, 0.1824], ["Si", 0.5, 0.25, 0.1824], ["Si", 0.75, 0.0, 0.1824], ["Si", 0.5, 0.75, 0.1824], ["Si", 0.75, 0.5, 0.1824], ["Si", 0.125, 0.125, 0.1368], ["Si", 0.375, 0.375, 0.1368], ["Si", 0.125, 0.625, 0.1368], ["Si", 0.375, 0.875, 0.1368], ["Si", 0.625, 0.125, 0.1368], ["Si", 0.875, 0.375, 0.1368], ["Si", 0.625, 0.625, 0.1368], ["Si", 0.875, 0.875, 0.1368], ["Si", 0.9988, 0.9973, 0.0903], ["Si", 0.2544, 0.2474, 0.0907], ["Si", 0.0015, 0.497, 0.0894], ["Si", 0.2545, 0.749, 0.0901], ["Si", 0.5001, 0.9966, 0.09], ["Si", 0.7548, 0.2496, 0.0899], ["Si", 0.5055, 0.4953, 0.0902], ["Si", 0.7579, 0.7461, 0.0897], ["Si", 0.1317, 0.3713, 0.0447], ["Si", 0.3752, 0.1216, 0.0429], ["Si", 0.1228, 0.8699, 0.0449], ["Si", 0.3848, 0.623, 0.0448], ["Si", 0.6391, 0.3794, 0.0424], ["Si", 0.8804, 0.1258, 0.043], ["Si", 0.6298, 0.8703, 0.0455], ["Si", 0.8841, 0.6234, 0.0407], ["Si", 0.0312, 0.2279, 0.9972], ["Si", 0.2246, 0.0105, 0.9992], ["Si", 0.035, 0.7228, 0.9938], ["Si", 0.2439, 0.5134, 0.0005], ["Si", 0.5241, 0.2361, 0.0017], ["Si", 0.7327, 0.0156, 0.0009], ["Si", 0.537, 0.7188, 0.9991], ["Si", 0.7497, 0.5177, 0.991], ["Hf", 0.8331, 0.4563, 0.6323], ["O", 0.2331, 0.3618, 0.7122], ["O", 0.2051, 0.9936, 0.7096], ["Hf", 0.0846, 0.1755, 0.8141], ["O", 0.1698, 0.6111, 0.607], ["O", 0.3861, 0.8566, 0.5897], ["O", 0.6909, 0.8397, 0.5909], ["O", 0.619, 0.1298, 0.4668], ["O", 0.0695, 0.5142, 0.7843], ["Hf", 0.0007, 0.6166, 0.7371], ["O", 0.1913, 0.5879, 0.7006], ["O", 0.1176, 0.8928, 0.6239], ["Hf", 0.7269, 0.1603, 0.8369], ["Hf", 0.4246, 0.1643, 0.8087], ["Hf", 0.2802, 0.3043, 0.5662], ["Hf", 0.7413, 0.8806, 0.7117], ["O", 0.7278, 0.2257, 0.7619], ["O", 0.184, 0.444, 0.5417], ["O", 0.8471, 0.5733, 0.5794], ["Be", 0.3635, 0.1089, 0.8926], ["Hf", 0.2461, 0.8729, 0.8224], ["O", 0.6234, 0.1211, 0.9863], ["Hf", 0.4602, 0.0246, 0.5709], ["O", 0.0395, 0.5592, 0.8869], ["O", 0.9456, 0.7368, 0.8029], ["O", 0.1422, 0.6165, 0.9853], ["O", 0.7564, 0.6884, 0.5023], ["O", 0.6944, 0.1369, 0.902], ["O", 0.3279, 0.1288, 0.5824], ["O", 0.4984, 0.27, 0.9481], ["O", 0.4508, 0.5232, 0.7034], ["O", 0.5535, 0.2911, 0.6562], ["O", 0.0073, 0.4151, 0.6038], ["Hf", 0.3975, 0.8836, 0.9133], ["O", 0.333, 0.4032, 0.6293], ["O", 0.8771, 0.8814, 0.474], ["O", 0.2572, 0.7052, 0.7872], ["O", 0.1681, 0.7532, 0.8693], ["O", 0.0538, 0.0434, 0.4965], ["Hf", 0.0414, 0.5509, 0.5564], ["O", 0.4642, 0.9854, 0.5058], ["O", 0.9857, 0.2921, 0.9514], ["O", 0.7328, 0.6267, 0.8295], ["O", 0.6805, 0.4094, 0.5801], ["O", 0.473, 0.0469, 0.918], ["O", 0.7324, 0.8433, 0.7825], ["O", 0.5733, 0.5245, 0.4964], ["Hf", 0.1506, 0.4586, 0.6548], ["O", 0.0042, 0.7628, 0.9432], ["Hf", 0.6333, 0.5872, 0.724], ["Be", 0.8043, 0.6963, 0.7941], ["O", 0.2491, 0.1783, 0.7824], ["Hf", 0.6585, 0.1514, 0.6387], ["O", 0.8211, 0.2648, 0.6355], ["O", 0.7135, 0.3156, 0.5063], ["O", 0.3067, 0.4553, 0.956], ["O", 0.574, 0.0476, 0.8185], ["O", 0.5274, 0.0017, 0.6412], ["Hf", 0.8707, 0.144, 0.7353], ["O", 0.0154, 0.7477, 0.5623], ["O", 0.0963, 0.2039, 0.5626], ["O", 0.2665, 0.9332, 0.9551], ["Hf", 0.1648, 0.5808, 0.8343], ["Hf", 0.5432, 0.8673, 0.7949], ["O", 0.3704, 0.2332, 0.8695], ["O", 0.0557, 0.2945, 0.8602], ["Hf", 0.3393, 0.6678, 0.7265], ["O", 0.8965, 0.1181, 0.8052], ["O", 0.5119, 0.7028, 0.76], ["Hf", 0.2043, 0.7804, 0.583], ["Hf", 0.5194, 0.4512, 0.6138], ["Be", 0.6131, 0.3093, 0.7718], ["Hf", 0.5414, 0.7894, 0.6252], ["O", 0.3862, 0.376, 0.4675], ["O", 0.906, 0.9575, 0.7414], ["O", 0.8064, 0.9717, 0.8613], ["O", 0.2951, 0.0137, 0.8643], ["O", 0.4677, 0.3444, 0.5595], ["O", 0.2437, 0.2135, 0.5012], ["O", 0.8126, 0.4758, 0.9442], ["Hf", 0.9095, 0.9132, 0.8106], ["O", 0.9645, 0.5028, 0.6816], ["O", 0.0881, 0.9769, 0.8161], ["O", 0.0004, 0.1038, 0.6797], ["O", 0.5819, 0.2825, 0.827], ["O", 0.7801, 0.9582, 0.9547], ["O", 0.4858, 0.7741, 0.9522], ["Hf", 0.9423, 0.3994, 0.9008], ["O", 0.9258, 0.4824, 0.4999], ["O", 0.4809, 0.2624, 0.7544], ["O", 0.2413, 0.7723, 0.5161], ["O", 0.0743, 0.7756, 0.724], ["Be", 0.5775, 0.1439, 0.9323], ["O", 0.1017, 0.6195, 0.4771], ["Hf", 0.3993, 0.9789, 0.7029], ["O", 0.2955, 0.4765, 0.8544], ["Be", 0.0647, 0.6987, 0.9043], ["O", 0.544, 0.4899, 0.8873], ["O", 0.6118, 0.1515, 0.5736], ["O", 0.8083, 0.6481, 0.7404], ["Be", 0.7674, 0.0106, 0.9088], ["O", 0.6373, 0.616, 0.9831], ["O", 0.1359, 0.2634, 0.6471], ["Hf", 0.6671, 0.4676, 0.8407], ["Hf", 0.8756, 0.8536, 0.5931], ["O", 0.6773, 0.5024, 0.6647], ["O", 0.5691, 0.945, 0.7307], ["O", 0.7497, 0.0592, 0.6879], ["Hf", 0.0486, 0.9128, 0.685], ["O", 0.3811, 0.8012, 0.6821], ["O", 0.5045, 0.6257, 0.6025], ["O", 0.8782, 0.8401, 0.6601], ["O", 0.4288, 0.8225, 0.8486], ["Be", 0.124, 0.144, 0.518], ["Hf", 0.3978, 0.3998, 0.9023], ["Hf", 0.1697, 0.1819, 0.708], ["O", 0.03, 0.2343, 0.7517], ["Be", 0.6117, 0.2901, 0.55], ["O", 0.3743, 0.954, 0.7746], ["Hf", 0.7431, 0.5128, 0.5238], ["Hf", 0.4074, 0.3337, 0.6992], ["O", 0.8031, 0.3463, 0.8576], ["Hf", 0.9871, 0.1865, 0.6143], ["O", 0.8988, 0.0317, 0.5937], ["O", 0.3551, 0.1561, 0.6883], ["O", 0.6357, 0.4536, 0.7709], ["O", 0.6403, 0.7486, 0.6811], ["O", 0.131, 0.1207, 0.9826]]}, "structure_after_r2scan": {"lattice_angstrom": [[10.88, 0.0, 0.0], [0.0, 10.88, 0.0], [0.0, 0.0, 29.82]], "sites_fractional": [["Si", 0.9752, 0.9839, 0.4564], ["Si", 0.278, 0.2754, 0.4524], ["Si", 0.0014, 0.5209, 0.4527], ["Si", 0.2063, 0.727, 0.4656], ["Si", 0.5137, 0.0241, 0.4568], ["Si", 0.7093, 0.2425, 0.4569], ["Si", 0.4828, 0.4824, 0.455], ["Si", 0.7787, 0.7716, 0.4575], ["Si", 0.1209, 0.3766, 0.4125], ["Si", 0.374, 0.1247, 0.409], ["Si", 0.1183, 0.8721, 0.4137], ["Si", 0.364, 0.6311, 0.4179], ["Si", 0.6168, 0.3788, 0.4066], ["Si", 0.8667, 0.1323, 0.415], ["Si", 0.623, 0.8741, 0.4154], ["Si", 0.8726, 0.6338, 0.4067], ["Si", 0.9968, 0.2488, 0.3668], ["Si", 0.2463, 0.9959, 0.3662], ["Si", 0.0036, 0.7524, 0.3631], ["Si", 0.2492, 0.5035, 0.3669], ["Si", 0.4978, 0.2475, 0.3625], ["Si", 0.7472, 0.0008, 0.3671], ["Si", 0.4961, 0.7495, 0.3686], ["Si", 0.7493, 0.5009, 0.3639], ["Si", 0.125, 0.125, 0.3192], ["Si", 0.375, 0.375, 0.3192], ["Si", 0.125, 0.625, 0.3192], ["Si", 0.375, 0.875, 0.3192], ["Si", 0.625, 0.125, 0.3192], ["Si", 0.875, 0.375, 0.3192], ["Si", 0.625, 0.625, 0.3192], ["Si", 0.875, 0.875, 0.3192], ["Si", 0.0, 0.0, 0.2736], ["Si", 0.25, 0.25, 0.2736], ["Si", 0.0, 0.5, 0.2736], ["Si", 0.25, 0.75, 0.2736], ["Si", 0.5, 0.0, 0.2736], ["Si", 0.75, 0.25, 0.2736], ["Si", 0.5, 0.5, 0.2736], ["Si", 0.75, 0.75, 0.2736], ["Si", 0.125, 0.375, 0.228], ["Si", 0.375, 0.125, 0.228], ["Si", 0.125, 0.875, 0.228], ["Si", 0.375, 0.625, 0.228], ["Si", 0.625, 0.375, 0.228], ["Si", 0.875, 0.125, 0.228], ["Si", 0.625, 0.875, 0.228], ["Si", 0.875, 0.625, 0.228], ["Si", 0.0, 0.25, 0.1824], ["Si", 0.25, 0.0, 0.1824], ["Si", 0.0, 0.75, 0.1824], ["Si", 0.25, 0.5, 0.1824], ["Si", 0.5, 0.25, 0.1824], ["Si", 0.75, 0.0, 0.1824], ["Si", 0.5, 0.75, 0.1824], ["Si", 0.75, 0.5, 0.1824], ["Si", 0.125, 0.125, 0.1368], ["Si", 0.375, 0.375, 0.1368], ["Si", 0.125, 0.625, 0.1368], ["Si", 0.375, 0.875, 0.1368], ["Si", 0.625, 0.125, 0.1368], ["Si", 0.875, 0.375, 0.1368], ["Si", 0.625, 0.625, 0.1368], ["Si", 0.875, 0.875, 0.1368], ["Si", 0.9978, 0.9982, 0.0905], ["Si", 0.2533, 0.2477, 0.0912], ["Si", 0.001, 0.4974, 0.09], ["Si", 0.2539, 0.7495, 0.0905], ["Si", 0.4996, 0.9972, 0.0903], ["Si", 0.7536, 0.2501, 0.09], ["Si", 0.5048, 0.4963, 0.0905], ["Si", 0.757, 0.7466, 0.0901], ["Si", 0.1303, 0.3716, 0.0454], ["Si", 0.3733, 0.1216, 0.0435], ["Si", 0.1214, 0.8699, 0.0455], ["Si", 0.3838, 0.6242, 0.0453], ["Si", 0.6364, 0.3796, 0.0426], ["Si", 0.8785, 0.1268, 0.043], ["Si", 0.629, 0.8713, 0.0459], ["Si", 0.8829, 0.6238, 0.0416], ["Si", 0.0295, 0.2294, 0.9982], ["Si", 0.2225, 0.0119, 0.0007], ["Si", 0.0334, 0.7226, 0.9956], ["Si", 0.2424, 0.5138, 0.0021], ["Si", 0.5208, 0.2358, 0.0028], ["Si", 0.7308, 0.0166, 0.0013], ["Si", 0.5357, 0.7206, 0.0003], ["Si", 0.7468, 0.5188, 0.9933], ["Hf", 0.8242, 0.4608, 0.632], ["O", 0.2284, 0.3647, 0.7119], ["O", 0.1968, 0.9969, 0.7082], ["Hf", 0.075, 0.1777, 0.8138], ["O", 0.1602, 0.6149, 0.6075], ["O", 0.3777, 0.8594, 0.5905], ["O", 0.6834, 0.8448, 0.5913], ["O", 0.616, 0.1299, 0.4685], ["O", 0.0621, 0.518, 0.7844], ["Hf", 0.9942, 0.6195, 0.7366], ["O", 0.1838, 0.5888, 0.7014], ["O", 0.1043, 0.8978, 0.6223], ["Hf", 0.7199, 0.1655, 0.8373], ["Hf", 0.4163, 0.1661, 0.8087], ["Hf", 0.2773, 0.3056, 0.5639], ["Hf", 0.7328, 0.8841, 0.7113], ["O", 0.7198, 0.2309, 0.7618], ["O", 0.1765, 0.4464, 0.5439], ["O", 0.8387, 0.5753, 0.5789], ["Be", 0.3588, 0.1084, 0.8933], ["Hf", 0.239, 0.8748, 0.8232], ["O", 0.6195, 0.1212, 0.9869], ["Hf", 0.4546, 0.0263, 0.5704], ["O", 0.0324, 0.5609, 0.8875], ["O", 0.9381, 0.7408, 0.8019], ["O", 0.1406, 0.6166, 0.9867], ["O", 0.7507, 0.6876, 0.5013], ["O", 0.6876, 0.1399, 0.9021], ["O", 0.3248, 0.1322, 0.5831], ["O", 0.4924, 0.2697, 0.949], ["O", 0.4427, 0.5258, 0.7049], ["O", 0.5466, 0.2927, 0.6556], ["O", 0.9947, 0.4128, 0.6026], ["Hf", 0.3926, 0.8831, 0.9144], ["O", 0.3267, 0.4065, 0.6286], ["O", 0.8733, 0.8814, 0.475], ["O", 0.2492, 0.7072, 0.7875], ["O", 0.1614, 0.7545, 0.8699], ["O", 0.0467, 0.0425, 0.4982], ["Hf", 0.0318, 0.5537, 0.5554], ["O", 0.4577, 0.9884, 0.5057], ["O", 0.9857, 0.2938, 0.9518], ["O", 0.7269, 0.6294, 0.829], ["O", 0.6757, 0.4089, 0.5804], ["O", 0.4685, 0.0465, 0.9184], ["O", 0.7247, 0.847, 0.7821], ["O", 0.5652, 0.5233, 0.4979], ["Hf", 0.1446, 0.4637, 0.6538], ["O", 0.0016, 0.7624, 0.9449], ["Hf", 0.6253, 0.5901, 0.7241], ["Be", 0.7978, 0.6992, 0.7933], ["O", 0.2407, 0.1812, 0.7829], ["Hf", 0.6537, 0.1542, 0.6379], ["O", 0.8121, 0.2705, 0.639], ["O", 0.7117, 0.3157, 0.5063], ["O", 0.3031, 0.4566, 0.9566], ["O", 0.5669, 0.0511, 0.8185], ["O", 0.5198, 0.0044, 0.6417], ["Hf", 0.8617, 0.1496, 0.7343], ["O", 0.007, 0.7501, 0.5626], ["O", 0.094, 0.2025, 0.5637], ["O", 0.2641, 0.9349, 0.9564], ["Hf", 0.1575, 0.582, 0.8349], ["Hf", 0.5353, 0.8709, 0.7948], ["O", 0.366, 0.2326, 0.87], ["O", 0.0457, 0.2947, 0.8601], ["Hf", 0.3321, 0.6697, 0.7269], ["O", 0.8875, 0.1214, 0.8044], ["O", 0.504, 0.7065, 0.7601], ["Hf", 0.1953, 0.7835, 0.5824], ["Hf", 0.5126, 0.451, 0.6127], ["Be", 0.6045, 0.3129, 0.7726], ["Hf", 0.5341, 0.7912, 0.6247], ["O", 0.3806, 0.3763, 0.4692], ["O", 0.8982, 0.9628, 0.7409], ["O", 0.8005, 0.9756, 0.8611], ["O", 0.2886, 0.0143, 0.8652], ["O", 0.4641, 0.3445, 0.5586], ["O", 0.2367, 0.2148, 0.5006], ["O", 0.8087, 0.4756, 0.9461], ["Hf", 0.9019, 0.9168, 0.8101], ["O", 0.9584, 0.5084, 0.6805], ["O", 0.0806, 0.9794, 0.8163], ["O", 0.9924, 0.1083, 0.6787], ["O", 0.5753, 0.2863, 0.827], ["O", 0.7761, 0.9616, 0.9543], ["O", 0.4832, 0.7768, 0.9533], ["Hf", 0.9356, 0.4013, 0.9024], ["O", 0.9219, 0.4825, 0.4996], ["O", 0.4728, 0.2669, 0.7552], ["O", 0.2349, 0.7729, 0.5166], ["O", 0.064, 0.7791, 0.7221], ["Be", 0.5719, 0.1439, 0.9332], ["O", 0.0974, 0.6196, 0.4781], ["Hf", 0.3917, 0.9812, 0.7022], ["O", 0.2863, 0.4765, 0.8557], ["Be", 0.0584, 0.6992, 0.9053], ["O", 0.5353, 0.4918, 0.8871], ["O", 0.6063, 0.1528, 0.5733], ["O", 0.8009, 0.6503, 0.7402], ["Be", 0.761, 0.0141, 0.9086], ["O", 0.6365, 0.6187, 0.9839], ["O", 0.1261, 0.27, 0.6481], ["Hf", 0.6597, 0.471, 0.8409], ["Hf", 0.8684, 0.8622, 0.5921], ["O", 0.6692, 0.5049, 0.6654], ["O", 0.5601, 0.9476, 0.7307], ["O", 0.7397, 0.0622, 0.6882], ["Hf", 0.039, 0.9186, 0.6837], ["O", 0.3719, 0.8027, 0.6826], ["O", 0.4992, 0.6266, 0.6035], ["O", 0.8683, 0.846, 0.659], ["O", 0.4219, 0.8248, 0.8483], ["Be", 0.1189, 0.1439, 0.5183], ["Hf", 0.392, 0.3991, 0.9032], ["Hf", 0.1629, 0.1859, 0.7079], ["O", 0.0226, 0.2362, 0.7512], ["Be", 0.6091, 0.2911, 0.5494], ["O", 0.366, 0.9579, 0.7747], ["Hf", 0.7369, 0.513, 0.5224], ["Hf", 0.4023, 0.3361, 0.6993], ["O", 0.7954, 0.3502, 0.8587], ["Hf", 0.9797, 0.1969, 0.6139], ["O", 0.8841, 0.0415, 0.5947], ["O", 0.349, 0.1592, 0.6895], ["O", 0.6272, 0.4569, 0.7713], ["O", 0.6313, 0.7522, 0.6811], ["O", 0.1292, 0.1218, 0.9837]]}, "definitions": "The barrier for holes is the channel's valence edge less the insulator's, and that for electrons is the insulator's conduction edge less the channel's. By our own rule, the glass's valence edge passes over one filled level for every 20 anions, which in oxides usually puts it 0.2 to 0.7 eV under the highest, and with nitrogen can put it further. Its conduction edge passes over up to as many empty levels that are spread over fewer than ten atoms.", "run_times": ["r²SCAN and HSE06 on the channel's crystal in our DFT code (8 atoms): 26 s on 16 vCPUs (Intel Xeon).", "melt, quench and vibrations of the glass with PET-MAD, 6 runs (98 atoms): 2,570 to 3,251 s each on 4 vCPUs (AMD EPYC).", "r²SCAN relaxation of the glass in our DFT code, 6 runs (98 atoms): 114 to 414 s each on 16 vCPUs (AMD EPYC, Intel Xeon).", "levels of the glass in our DFT code, once with HSE06 and twice with dielectric-dependent PBE0, 6 runs (98 atoms): 385 to 1,327 s each on 16 vCPUs (AMD EPYC, Intel Xeon).", "melt and quench of the insulator on the channel with PET-MAD, 10 runs (216 atoms): 940 to 1,894 s each on 16 vCPUs (AMD EPYC).", "r²SCAN relaxation of the stack in our DFT code, 10 runs (216 atoms): 102 to 387 s each on 16 vCPUs (AMD EPYC, Intel Xeon)."]}